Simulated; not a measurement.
{"formula": "YC2", "space_group": "I4/mmm", "property": "electric field gradients and quadrupole couplings", "method": {"name": "r²SCAN", "program": "dft", "known_error": "In our tests on 74 crystals, 83 quadrupole couplings of various elements lay typically 10% from the measured ones, and within 25% four times in five, though small ones can be far off."}, "notes": ["The gradients are for atoms at rest. Vzz is the tensor's principal value of largest size.", "The remaining notes are on the crystal's structure and ground state.", "A real form can lie above another if it is made at high pressure or temperature. DFT can also misrank two forms, as r²SCAN puts rutile above anatase, and hcp Co above bcc."], "caution": "Some of these results are doubtful; see the notes after them.", "structure": {"cell": {"a": 3.676, "c": 6.186}, "sites": [["Y", "2a", 0, 0, 0], ["C", "4e", 0, 0, 0.3955]], "relaxed_in": "r²SCAN", "starting_structure": "a measured one from the Crystallography Open Database"}, "values": {"sites": {"Y": {"Vzz_1e21_V_per_m2": -12.9, "asymmetry": 0.0}, "C": {"Vzz_1e21_V_per_m2": -5.91, "asymmetry": 0.0, "Vzz_axis": "along c (towards a neighbouring C)"}}}, "ground_state": {"method": "r²SCAN", "program": "dft", "energy_above_hull_meV_per_atom": 53, "magnetic_order": "none"}, "notes_on_the_results": {"notes": ["By Löwdin's projections, C's p orbital along the axis of Vzz holds 1.25 electrons, and the two across it 0.96 each on average. These counts move charge from anions to cations, so they compare only between sites with like neighbours, and to about 0.03 electron. They can explain a change of tens of percent in a gradient, but no smaller one.", "At Y, a coarser mesh of k-points may change the gradient by up to a quarter, or by 0.04 × 10²¹ V/m² where it is small.", "The remaining notes are on the crystal's structure and ground state.", "Another structure of this formula, one from OQMD in space group C2/m, lies 20 meV per atom below the crystal."]}, "run_times": {"this_property": ["r²SCAN single point with electric field gradients (3 atoms, 30×30×30 k-mesh): 5 s on 16 vCPUs (AMD EPYC).", "r²SCAN single point with electric field gradients (3 atoms, 22×22×22 k-mesh): 21 s on 4 vCPUs (Intel Xeon).", "r²SCAN single point (3 atoms, 5,488 k-points): 8 s on 4 vCPUs (Intel Xeon).", "Together these used 3.3 vCPU-minutes."]}}